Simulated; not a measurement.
{"material": "monolayer ZrNCl on Ni(110)", "family": "contacts to monolayer semiconductors", "design": {"channel": "ZrNCl", "contact": "Ni", "face": "(110)"}, "system": "monolayer ZrNCl on Ni(110)", "channel": "ZrNCl", "contact": "Ni", "contact_structure": "fcc", "contact_face": "(110)", "method": "One unstrained sheet on a slab of the contact, relaxed in r²SCAN+rVV10 by our DFT code, with 0.1 eV of Gaussian smearing, from a structure that the learned potential PET-MAD had chosen and relaxed. The free sheet's HSE06 band edges, with spin–orbit shifts from r²SCAN in VASP, are placed by the electrostatic potential at the sheet's innermost atoms. The values are the cells' weighted mean.", "check_against_measurements": {"summary": "Against published spectra of 18 monolayers on clean conductors (such as those of Bruix et al.), hole barriers were 0.20 eV off (root mean square, and 0.64 at worst), and the change from one channel to another 0.13 eV off, while three monolayer transistors' electron barriers (Xing et al. and Liu et al.) were 0.16 to 0.63 eV under the calculated ones. The change from one contact to another is much less sure: in those spectra it was 0.23 eV off, no better than predicting no change (0.20), and in devices, mostly of thicker flakes that were calculated as one sheet, it was 0.34 eV off against 0.42, a gain that rests on one laboratory's series, with only 5 of 14 large calculated changes measured at half their size or more. One more measured contact gave no result, as its relaxation didn't settle. A later comparison, with one spectrum each of MoSSe, WSSe, PtTe₂, phosphorene, arsenene and PbI₂ (such as that of Sakano et al.), was worse: their hole barriers were 0.38 eV off (0.73 for phosphorene), and a change of channel 0.41 eV, against 0.73 for predicting none. Beyond those, only the dichalcogenides of Mo and W, PtSe₂, InSe and GaSe were compared. The other properties, the metallic compounds and most of the other contacts weren't.", "properties": {"electron barrier": {"bar": "missed, with an error of 0.23 eV in a change of contact in spectra, against 0.20 for predicting no change, though it met the bar in devices and, over all the spectra, for a change of channel", "least_change_taken_as_resolved": "0.45 eV"}, "hole barrier": {"bar": "missed, with an error of 0.23 eV in a change of contact in spectra, against 0.20 for predicting no change, though it met the bar in devices and, over all the spectra, for a change of channel", "least_change_taken_as_resolved": "0.45 eV"}}, "failed": {"a barrier's change between two contacts, against spectra": "an error in a change of 0.23 eV, against a bar of 0.40 and 0.20 for predicting no change, though it beat that against devices"}}, "limits": "This is an ideal, clean and static contact to an undoped sheet, unlike a metal that is evaporated straight onto one. The free sheet's edges are moved rigidly, which leaves out the contact's screening of the gap and the mixing of their states. Barriers read from transistors can be far lower. Only pure Fe, Co and Ni have spin, and no charge density wave is looked for, though a contact's free top layer can relax into one. The sheet can shift one thin slab's work function by up to about 0.3 eV.", "caution": "Some of these results are doubtful; see the notes after them.", "definitions": "The electron barrier is the sheet's conduction edge less the Fermi level, and the hole barrier the Fermi level less its valence edge. The spacing is between the two facing planes of atoms. The work of separation parts the two without letting either relax.", "free_sheet": {"structure": "β", "lattice_A": [3.604, 3.604], "ionisation_energy_eV": 7.379, "electron_affinity_eV": 4.498}, "values": {"electron_barrier_eV": 0.001, "hole_barrier_eV": 2.881, "work_function_of_slab_underside_eV": 4.362, "vacuum_level_change_on_adding_sheet_eV": 0.247, "rigid_work_of_separation_J_per_m2": 0.747, "spacing_between_outer_planes_A": 2.239}, "cells": [{"contact_thickness": "7 planes", "contact_strains": [0.0397, 0.0187], "area_A2": 44.99, "weight": 0.5, "values": {"electron_barrier_eV": -0.029, "hole_barrier_eV": 2.91, "work_function_of_slab_underside_eV": 4.214, "vacuum_level_change_on_adding_sheet_eV": 0.373, "rigid_work_of_separation_J_per_m2": 0.782, "spacing_between_outer_planes_A": 2.202}, "largest_force_eV_per_A": 0.008, "structure_from_learned_potential": {"cell_A": [[3.604, 0.0, 0.0], [0.0, 12.483, 0.0], [0.0, 0.0, 29.457]], "symbols": ["Zr", "Zr", "N", "N", "Cl", "Cl", "Zr", "Zr", "N", "N", "Cl", "Cl", "Zr", "Zr", "N", "N", "Cl", "Cl", "Zr", "Zr", "N", "N", "Cl", "Cl", "Ni", "Ni", "Ni", "Ni", "Ni", "Ni", "Ni", "Ni", "Ni", "Ni", "Ni", "Ni", "Ni", "Ni", "Ni", "Ni", "Ni", "Ni", "Ni", "Ni", "Ni", "Ni", "Ni", "Ni", "Ni", "Ni", "Ni", "Ni", "Ni", "Ni", "Ni", "Ni", "Ni", "Ni", "Ni"], "positions_A": [[2.757, 7.896, 20.657], [4.548, 8.938, 18.066], [2.742, 7.897, 18.462], [4.551, 8.936, 20.204], [2.754, 9.982, 22.457], [2.817, 9.978, 16.168], [4.573, 11.023, 20.657], [6.376, 12.048, 18.052], [4.58, 11.012, 18.461], [6.378, 12.066, 20.19], [4.565, 13.114, 22.443], [4.49, 13.034, 16.137], [2.756, 14.143, 20.635], [4.555, 15.175, 18.032], [2.746, 14.141, 18.419], [4.552, 15.181, 20.165], [2.759, 16.213, 22.433], [2.898, 16.207, 16.057], [4.59, 17.256, 20.632], [6.396, 18.313, 18.046], [4.604, 17.261, 18.41], [6.397, 18.291, 20.176], [4.576, 19.32, 22.446], [4.478, 19.413, 16.14], [0.043, 0.054, 13.982], [-0.031, 2.534, 13.959], [-0.028, 4.962, 13.956], [0.042, 7.44, 13.981], [-0.024, 9.989, 13.979], [1.806, 11.244, 12.88], [1.806, 1.262, 12.867], [1.783, 3.746, 12.848], [1.806, 6.23, 12.867], [1.806, 8.73, 12.88], [0.0, 9.987, 11.656], [0.0, 0.0, 11.656], [0.0, 2.497, 11.656], [0.0, 4.993, 11.656], [0.0, 7.49, 11.656], [1.802, 8.738, 10.456], [1.802, 11.235, 10.456], [1.802, 1.248, 10.456], [1.802, 3.745, 10.456], [1.802, 6.242, 10.456], [0.0, 7.49, 9.29], [0.0, 9.987, 9.29], [0.0, 0.0, 9.29], [0.0, 2.497, 9.29], [0.0, 4.993, 9.29], [1.802, 6.242, 8.027], [1.802, 8.738, 8.027], [1.802, 11.235, 8.027], [1.802, 1.248, 8.027], [1.802, 3.745, 8.027], [0.0, 4.993, 7.0], [0.0, 7.49, 7.0], [0.0, 9.987, 7.0], [0.0, 12.483, 7.0], [0.0, 2.497, 7.0]]}, "structure_after_dft": {"cell_A": [[3.604, 0.0, 0.0], [0.0, 12.483, 0.0], [0.0, 0.0, 29.457]], "symbols": ["Zr", "Zr", "N", "N", "Cl", "Cl", "Zr", "Zr", "N", "N", "Cl", "Cl", "Zr", "Zr", "N", "N", "Cl", "Cl", "Zr", "Zr", "N", "N", "Cl", "Cl", "Ni", "Ni", "Ni", "Ni", "Ni", "Ni", "Ni", "Ni", "Ni", "Ni", "Ni", "Ni", "Ni", "Ni", "Ni", "Ni", "Ni", "Ni", "Ni", "Ni", "Ni", "Ni", "Ni", "Ni", "Ni", "Ni", "Ni", "Ni", "Ni", "Ni", "Ni", "Ni", "Ni", "Ni", "Ni"], "positions_A": [[2.752, 7.894, 20.694], [4.546, 8.934, 18.117], [2.739, 7.898, 18.508], [4.55, 8.933, 20.258], [2.756, 9.98, 22.5], [2.815, 9.981, 16.206], [4.568, 11.018, 20.692], [6.375, 12.044, 18.103], [4.577, 11.009, 18.507], [6.373, 12.06, 20.243], [4.567, 13.112, 22.484], [4.493, 13.03, 16.18], [2.755, 14.138, 20.67], [4.555, 15.174, 18.089], [2.746, 14.135, 18.468], [4.554, 15.178, 20.22], [2.76, 16.213, 22.475], [2.883, 16.194, 16.124], [4.578, 17.254, 20.669], [6.385, 18.308, 18.103], [4.59, 17.262, 18.463], [6.384, 18.292, 20.231], [4.571, 19.32, 22.491], [4.47, 19.408, 16.183], [0.046, 0.052, 13.987], [-0.029, 2.536, 13.947], [-0.025, 4.958, 13.944], [0.043, 7.44, 13.986], [-0.033, 9.987, 13.989], [1.806, 11.241, 12.853], [1.803, 1.257, 12.84], [1.792, 3.746, 12.822], [1.803, 6.234, 12.84], [1.806, 8.733, 12.853], [0.0, 9.987, 11.645], [0.0, 0.0, 11.645], [0.0, 2.497, 11.645], [0.0, 4.993, 11.645], [0.0, 7.49, 11.645], [1.802, 8.738, 10.432], [1.802, 11.235, 10.432], [1.802, 1.248, 10.432], [1.802, 3.745, 10.432], [1.802, 6.242, 10.432], [0.0, 7.49, 9.231], [0.0, 9.987, 9.231], [0.0, 0.0, 9.231], [0.0, 2.497, 9.231], [0.0, 4.993, 9.231], [1.802, 6.242, 8.0], [1.802, 8.738, 8.0], [1.802, 11.235, 8.0], [1.802, 1.248, 8.0], [1.802, 3.745, 8.0], [0.0, 4.993, 6.933], [0.0, 7.49, 6.933], [0.0, 9.987, 6.933], [0.0, 12.483, 6.933], [0.0, 2.497, 6.933]]}}, {"contact_thickness": "8 planes", "contact_strains": [0.0397, 0.0187], "area_A2": 44.99, "weight": 0.5, "values": {"electron_barrier_eV": 0.03, "hole_barrier_eV": 2.851, "work_function_of_slab_underside_eV": 4.51, "vacuum_level_change_on_adding_sheet_eV": 0.122, "rigid_work_of_separation_J_per_m2": 0.712, "spacing_between_outer_planes_A": 2.276}, "largest_force_eV_per_A": 0.006, "structure_from_learned_potential": {"cell_A": [[3.604, 0.0, 0.0], [0.0, 12.483, 0.0], [0.0, 0.0, 30.643]], "symbols": ["Zr", "Zr", "N", "N", "Cl", "Cl", "Zr", "Zr", "N", "N", "Cl", "Cl", "Zr", "Zr", "N", "N", "Cl", "Cl", "Zr", "Zr", "N", "N", "Cl", "Cl", "Ni", "Ni", "Ni", "Ni", "Ni", "Ni", "Ni", "Ni", "Ni", "Ni", "Ni", "Ni", "Ni", "Ni", "Ni", "Ni", "Ni", "Ni", "Ni", "Ni", "Ni", "Ni", "Ni", "Ni", "Ni", "Ni", "Ni", "Ni", "Ni", "Ni", "Ni", "Ni", "Ni", "Ni", "Ni", "Ni", "Ni", "Ni", "Ni", "Ni"], "positions_A": [[2.765, 11.627, 21.82], [4.564, 12.657, 19.214], [2.754, 11.624, 19.603], [4.561, 12.665, 21.348], [2.768, 13.7, 23.614], [2.906, 13.686, 17.236], [4.597, 14.74, 21.812], [6.402, 15.798, 19.227], [4.61, 14.744, 19.588], [6.404, 15.775, 21.355], [4.582, 16.802, 23.628], [4.479, 16.9, 17.319], [2.762, 17.863, 21.839], [4.552, 18.907, 19.25], [2.745, 17.865, 19.644], [4.555, 18.902, 21.389], [2.76, 19.948, 23.643], [2.824, 19.95, 17.352], [4.582, 20.989, 21.843], [6.386, 22.014, 19.239], [4.59, 20.98, 19.648], [6.388, 22.033, 21.377], [4.575, 23.084, 23.628], [4.497, 23.0, 17.322], [-0.033, 0.036, 15.144], [-0.029, 2.462, 15.139], [0.045, 4.939, 15.164], [-0.025, 7.488, 15.163], [0.046, 10.038, 15.166], [1.806, 11.246, 14.057], [1.783, 1.247, 14.037], [1.807, 3.73, 14.055], [1.807, 6.231, 14.07], [1.807, 8.745, 14.07], [0.0, 9.987, 12.847], [0.0, 0.0, 12.847], [0.0, 2.497, 12.847], [0.0, 4.993, 12.847], [0.0, 7.49, 12.847], [1.802, 8.738, 11.64], [1.802, 11.235, 11.64], [1.802, 1.248, 11.64], [1.802, 3.745, 11.64], [1.802, 6.242, 11.64], [0.0, 7.49, 10.459], [0.0, 9.987, 10.459], [0.0, 0.0, 10.459], [0.0, 2.497, 10.459], [0.0, 4.993, 10.459], [1.802, 6.242, 9.282], [1.802, 8.738, 9.282], [1.802, 11.235, 9.282], [1.802, 1.248, 9.282], [1.802, 3.745, 9.282], [0.0, 4.993, 8.016], [0.0, 7.49, 8.016], [0.0, 9.987, 8.016], [0.0, 12.483, 8.016], [0.0, 2.497, 8.016], [1.802, 3.745, 7.0], [1.802, 6.242, 7.0], [1.802, 8.738, 7.0], [1.802, 11.235, 7.0], [1.802, 1.248, 7.0]]}, "structure_after_dft": {"cell_A": [[3.604, 0.0, 0.0], [0.0, 12.483, 0.0], [0.0, 0.0, 30.643]], "symbols": ["Zr", "Zr", "N", "N", "Cl", "Cl", "Zr", "Zr", "N", "N", "Cl", "Cl", "Zr", "Zr", "N", "N", "Cl", "Cl", "Zr", "Zr", "N", "N", "Cl", "Cl", "Ni", "Ni", "Ni", "Ni", "Ni", "Ni", "Ni", "Ni", "Ni", "Ni", "Ni", "Ni", "Ni", "Ni", "Ni", "Ni", "Ni", "Ni", "Ni", "Ni", "Ni", "Ni", "Ni", "Ni", "Ni", "Ni", "Ni", "Ni", "Ni", "Ni", "Ni", "Ni", "Ni", "Ni", "Ni", "Ni", "Ni", "Ni", "Ni", "Ni"], "positions_A": [[2.754, 11.619, 21.903], [4.553, 12.659, 19.317], [2.746, 11.616, 19.71], [4.553, 12.66, 21.454], [2.758, 13.696, 23.71], [2.834, 13.683, 17.403], [4.57, 14.738, 21.905], [6.375, 15.788, 19.329], [4.578, 14.746, 19.709], [6.374, 15.778, 21.464], [4.565, 16.808, 23.723], [4.483, 16.878, 17.422], [2.75, 17.86, 21.923], [4.546, 18.899, 19.339], [2.74, 17.864, 19.738], [4.548, 18.899, 21.482], [2.754, 19.945, 23.728], [2.806, 19.948, 17.435], [4.566, 20.983, 21.92], [6.371, 22.013, 19.327], [4.573, 20.976, 19.736], [6.371, 22.024, 21.47], [4.564, 23.073, 23.715], [4.503, 23.01, 17.419], [-0.028, 0.038, 15.113], [-0.023, 2.469, 15.106], [0.033, 4.946, 15.162], [-0.024, 7.489, 15.172], [0.034, 10.036, 15.165], [1.798, 11.244, 14.031], [1.792, 1.25, 14.022], [1.799, 3.739, 14.03], [1.809, 6.236, 14.045], [1.808, 8.744, 14.046], [0.0, 9.987, 12.808], [0.0, 0.0, 12.808], [0.0, 2.497, 12.808], [0.0, 4.993, 12.808], [0.0, 7.49, 12.808], [1.802, 8.738, 11.6], [1.802, 11.235, 11.6], [1.802, 1.248, 11.6], [1.802, 3.745, 11.6], [1.802, 6.242, 11.6], [0.0, 7.49, 10.395], [0.0, 9.987, 10.395], [0.0, 0.0, 10.395], [0.0, 2.497, 10.395], [0.0, 4.993, 10.395], [1.802, 6.242, 9.195], [1.802, 8.738, 9.195], [1.802, 11.235, 9.195], [1.802, 1.248, 9.195], [1.802, 3.745, 9.195], [0.0, 4.993, 7.942], [0.0, 7.49, 7.942], [0.0, 9.987, 7.942], [0.0, 12.483, 7.942], [0.0, 2.497, 7.942], [1.802, 3.745, 6.887], [1.802, 6.242, 6.887], [1.802, 8.738, 6.887], [1.802, 11.235, 6.887], [1.802, 1.248, 6.887]]}}], "notes_on_the_results": {"known_limit": "For monolayer ZrNCl on Ni(110), the barriers depend on where in the sheet its HSE06 edges are lined up. If r²SCAN+rVV10's potential is read at the face that is away from the contact, in place of the innermost atoms, the electron barrier is about 0.10 eV higher, and the hole barrier as much lower, which is 4% of the sheet's gap. Which reading is the better is untested here, so that is an uncertainty, and not a correction. Both come from the same runs of our DFT code, and differ because the contact doesn't shift the potential evenly through the sheet.", "notes": ["in the slab's own method the sheet's conduction edge lies at −0.26 eV from the Fermi level, so with 0.1 eV of smearing electrons enter that band and hold the Fermi level there; the electron barrier uses HSE06's edge with its spin–orbit shift, which lies at +0.26 eV from that one", "some of the sheet's atoms lie about a bond's length from the contact's, so mixed states may lie in its gap"]}, "run_times": ["starting structure from the learned potential PET-MAD, 2 runs (59 to 64 atoms): 50 to 52 s each on 16 vCPUs (AMD EPYC, Intel Xeon).", "r²SCAN+rVV10 relaxation in our DFT code, 2 runs (59 to 64 atoms): 824 to 1,042 s each on 60 vCPUs (Intel Xeon).", "r²SCAN+rVV10 single point in our DFT code, 2 runs (59 to 64 atoms): 1,369 to 1,388 s each on 60 vCPUs (Intel Xeon).", "r²SCAN+rVV10 single points on the whole and its two parts in our DFT code, 2 runs (59 to 64 atoms): 1,133 to 1,401 s each on 60 vCPUs (Intel Xeon)."]}